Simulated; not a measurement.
{"formula": "CoIr3", "space_group": "P-6m2", "property": "magnetic ground state among collinear orders", "method": {"name": "r²SCAN", "program": "dft", "known_error": "On metals of V to Ni other than oxides and halides in our tests, it told rightly whether a magnet has a net moment or is an antiferromagnet in 82 of 96, made strong magnets' net moments 14% too large on average, and gave moments to 13 of 22 that have no magnetic order. Its competing phases and elements may have used any of our builds. Put on one zero, their energies agreed within 0.13 meV per atom in nine of ten, but about one magnetic run in fifty ended in another state."}, "notes": ["The moments are spins alone, and a site's is that within a sphere whose radius is about 0.4 of its atom's shortest bond.", "A label such as Ir2 counts that element's sites, in the structure's order.", "The values with spin–orbit coupling rest on a further run, with no atom moved and the spins started along c. All the others leave it out.", "r²SCAN puts the magnetic metals Cr, Fe and Co too low in energy beside many of their compounds, so one that has been made can seem unstable, most of all where that element is among its competing phases.", "Plain r²SCAN's moments in the antiferromagnetic metals that we tested were about right where the measured ones are large, but 1 to 2 μB too high where those are about 2 μB or less. Plain r²SCAN also gives moments, small or large, to many metals that have no magnetic order."], "caution": "Some of these results are doubtful; see the notes after them.", "values": {"magnetic_order": "antiferromagnetic", "kind_of_order_is_decided_in_this_method": false, "net_moment_μB_per_formula_unit": 0.0, "site_moments_μB": {"Co": [2.13, -2.13], "Ir2": [0.32, -0.32]}, "with_spin_orbit": {"sizes_of_spin_moments_μB": {"Co": 2.12, "Ir": {"from": 0.0, "to": 0.31}}}, "without_it_on_the_same_k_points": {"sizes_of_spin_moments_μB": {"Co": 2.14, "Ir": {"from": 0.0, "to": 0.33}}}, "list_of_orders": [{"order": "the ground state's order (spins opposed in none of the Co–Co pairs at 2.70 Å and all at 8.59 Å)", "energy_meV_per_magnetic_atom": -2.6}, {"order": "parallel spins", "energy_meV_per_magnetic_atom": 0}, {"order": "spins opposed in none of the Co–Co pairs at 2.70 Å and half at 8.59 Å", "energy_meV_per_magnetic_atom": 1.5}, {"order": "spins opposed in 1/3 of the Co–Co pairs at 2.70 Å and all at 8.59 Å", "energy_meV_per_magnetic_atom": 113}]}, "structure": {"cell": {"a": 2.7, "c": 8.592}, "sites": [["Co", "1a", 0, 0, 0], ["Ir", "1b", 0, 0, 0.5], ["Ir", "2h", "1/3", "2/3", 0.2393]], "relaxed_in": "r²SCAN", "starting_structure": "a calculated one from the Alexandria database"}, "ground_state": {"method": "r²SCAN", "program": "dft", "energy_above_hull_meV_per_atom": 48}, "notes_on_the_results": {"notes": ["By their coarse meshes of k-points, the list's energies can be several meV off.", "Another structure of this formula, one built by analogy with a form of NiIr₃, in space group I4/mmm, lies 45 meV per atom below the crystal.", "The magnetic order is undecided, since the lowest states are too close to rank with confidence. One of them has a net moment of 2.5 μB per formula unit, and the values are for another. Spins are parallel out to 8.10 Å, and opposed in all of the Co–Co pairs at 8.59 Å and in all at 9.01 Å. The spins form alternating (001) layers, 8.6 Å apart.", "This is the lowest state found from ten collinear starts. The list's distances and energies, per Co, are from rougher runs with fewer k-points, on the structure relaxed from parallel spins. With the two compared states relaxed and with the full k-points, this state lies 0.4 meV per Co below parallel spins. The list leaves out further states, from +141 up."]}}